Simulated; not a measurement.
{"formula": "SnSe", "space_group": "Cmcm", "property": "electric field gradients and quadrupole couplings", "method": {"name": "r²SCAN+rVV10", "program": "dft", "known_error": "In our tests on 74 crystals, 83 quadrupole couplings of various elements lay typically 10% from the measured ones, and within 25% four times in five, though small ones can be far off."}, "notes": ["The gradients are for atoms at rest. Vzz is the tensor's principal value of largest size.", "Spin–orbit coupling is left out, which can move the gradients at and beside Sn. In our tests it moved some heavy elements' by next to nothing, and Bi's in Bi₂Se₃ by over half.", "The remaining notes are on the crystal's structure and ground state.", "A real form can lie above another if it is made at high pressure or temperature. DFT can also misrank two forms, as r²SCAN puts rutile above anatase, and hcp Co above bcc."], "caution": "The crystal's structure or ground state is in some doubt; see the notes after the results.", "structure": {"cell": {"a": 4.249, "b": 11.787, "c": 4.224}, "sites": [["Sn", "4c", 0, 0.1252, 0.25], ["Se", "4c", 0, 0.3547, 0.25]], "relaxed_in": "r²SCAN+rVV10", "starting_structure": "a measured one from the Crystallography Open Database"}, "values": {"sites": {"Sn": {"Vzz_1e21_V_per_m2": -13.8, "asymmetry": 0.08}, "Se": {"Vzz_1e21_V_per_m2": 0.23, "asymmetry": 0.42, "Vzz_axis": "along a"}}}, "ground_state": {"method": "r²SCAN+rVV10", "program": "dft", "energy_above_hull_meV_per_atom": 20, "magnetic_order": "none"}, "notes_on_the_results": {"notes": ["By Löwdin's projections, Se's p orbital along the axis of Vzz holds 1.51 electrons, and the two across it 1.50 each on average. These counts move charge from anions to cations, so they compare only between sites with like neighbours, and to about 0.03 electron. So small an imbalance says little about the gradient.", "The remaining notes are on the crystal's structure and ground state.", "The crystal lies 20 meV per atom above another structure of this formula, one from the Materials Project in space group Pnma.", "In r²SCAN+rVV10, a gap as narrow as this crystal's is often half the real one, or less."]}, "run_times": {"this_property": ["r²SCAN+rVV10 single point with electric field gradients (4 atoms, 420 k-points): 5 s on 4 vCPUs (AMD EPYC).", "r²SCAN+rVV10 single point (4 atoms, 420 k-points): 5 s on 4 vCPUs (AMD EPYC).", "Together these used 40 vCPU-seconds."]}}